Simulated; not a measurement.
{"formula": "Na3NdSc2Te6", "space_group": "C2/m", "property": "point defect", "of": {"defect": "Mg on Nd's site"}, "method": {"name": "HSE06 supercell at one k-point, with the atoms held where r²SCAN+rVV10 left them after a search in PBEsol, and corrected for its size", "program": "VASP 6.6.1, with our DFT code for the band gap and the permittivities, and pydefect 0.10.1 for the correction"}, "notes": ["Charges from +1 to −1 were calculated, in a supercell of 48 atoms whose images lie 11.7 Å apart. There, at one mean-value k-point, away from Γ, VASP relaxed nine defect structures with PBEsol, and then, with r²SCAN+rVV10, the best at each charge that the defect held. A relaxation stops, often at its first step in the second functional, once it is predicted to gain under 4 meV more in the first or 8 meV in the second, and that gain is counted. One that runs out of steps may have up to 50 meV left. The size correction (after Kumagai and Oba) uses a static permittivity of 10.4 to 19.8 by axis.", "Only the nearest neighbours are listed, so longer bonds may be left out.", "A shallow level's depth isn't the hybrid's own, since the model takes its mass and permittivity from the study in r²SCAN.", "The remaining notes are on the crystal's structure and ground state.", "Nd is calculated as trivalent, with its 4f electrons held in the core, so their moment and levels are left out. Its PAW file is pslibrary's, regenerated with an added f projector that was set by agreement with VASP.", "Without spin–orbit coupling, a narrow gap in r²SCAN+rVV10 of a compound of Sb, Te, Hg or Tl can be too wide as well as too narrow.", "With spin–orbit coupling a gap in r²SCAN+rVV10 is usually too narrow, so it needn't be nearer the real one than the gap without.", "The ground state's values with spin–orbit coupling are our DFT code's without it, plus the changes that VASP finds in r²SCAN, since our DFT code can't add it with our PAW files that hold 4f electrons in the core."], "caution": "Some of these results are doubtful; see the notes after them.", "structure": {"cell": {"a": 7.481, "b": 12.965, "c": 7.824, "beta": 108.7}, "sites": [["Na", "2a", 0, 0, 0], ["Na", "4g", 0, 0.3402, 0], ["Nd", "2d", 0, 0.5, 0.5], ["Sc", "4h", 0, 0.1679, 0.5], ["Te", "4i", 0.2237, 0, 0.7283], ["Te", "8j", 0.2468, 0.1761, 0.2702]], "relaxed_in": "r²SCAN+rVV10", "starting_structure": "a calculated one from the Alexandria database"}, "values": {"host_band_gap_eV": 1.52, "stable_charges": [0, -1], "transition_levels": [{"charges": "0/-1", "above_valence_band_eV": 0.02, "below_conduction_band_eV": 1.49, "kind": "shallow acceptor"}]}, "ground_state": {"method": "r²SCAN+rVV10", "program": "our DFT code", "energy_above_hull_meV_per_atom": 12, "magnetic_order_without_4f_moments": "none"}, "notes_on_the_results": {"notes": ["VASP then ran HSE06 on three of the defect's structures and on the perfect cell, with the atoms held. Those are the states that were stable in r²SCAN or might become so, and the hybrid hasn't tested any other charge. The valence-band top is the perfect cell's highest level, moved by r²SCAN's step from its k-point to the true top, and the gap of 1.5 eV is HSE06's by our DFT code. These values leave out spin–orbit coupling, which narrows the ground state's gap by 0.28 eV. The 4f electrons of Nd are held in the core, so any band edge, level or trapping that they would bring is left out.", "As the Fermi level rises through the gap, the defect's charge goes from 0 to −1. (0/−1) is shallow: no deeper state of its hole was found, and a hydrogen-like model with a calculated band mass of 0.44 free-electron masses binds it by roughly 0.024 eV. No positive state was found to be stable in the gap (though the crossing (+1/−1) lies only 0.04 eV inside the valence band).", "Counting from the valence-band top, the study from r²SCAN+rVV10's energies, in the same gap, has (0/−1) shallow, about 0.024 eV from the valence-band top by a hydrogen-like model.", "At a charge of −1, it has 6 Te at 3.02 Å, where Nd had 6 Te at 3.14 Å.", "In HSE06 some of the charge is in a band at a charge of 0, so that state is left out.", "These further numbers aren't settled. A state at a charge of 0 isn't counted, since some of the charge is in a band. If it is counted, then by HSE06's own states, at +1, 0 and −1, (0/−1) lies 0.05 eV inside the valence band. The energy of so spread a hole depends on the cell. At its one k-point, the perfect crystal's highest filled level lies 0.31 eV below the valence-band top, and the hole gains up to 0.09 eV by exchange with itself.", "The remaining notes are on the crystal's structure and ground state.", "The ground state's band edges weren't searched for again with spin–orbit coupling, so its gap with that may be too wide."], "on_the_method": {"known_error": "Only two deep acceptors' levels were checked, which were 0.06 and 0.13 eV deeper than measured."}}, "run_times": {"this_property": ["Our DFT code, r²SCAN single point, 2 runs (12 atoms): 13 s (3×3×3 k-mesh) and 31 s (108 k-points) on 4 vCPUs (Intel Xeon).", "Our DFT code, r²SCAN single point with band energies (12 atoms, 3×3×3 k-mesh, bands at 69 k-points): 12 s on 16 vCPUs (Intel Xeon).", "Our DFT code, r²SCAN single point with band energies, 3 runs (12 atoms): from 18 s (3×3×3 k-mesh, bands at 15 k-points) to 25 s (3×3×3 k-mesh, bands at 32 k-points) on 4 vCPUs (Intel Xeon), summing to 62 s.", "Our DFT code, HSE06 single point with band energies (12 atoms, 45 k-points, bands at 4 k-points): 3.9 min on 16 vCPUs (Intel Xeon).", "Our DFT code, r²SCAN DFPT Γ-point phonons, permittivity and Born charges with their ground state (12 atoms, 45 k-points, 96-point k-mesh for the field's response in a reduced basis): 13 min on 16 vCPUs (AMD EPYC).", "Our DFT code, r²SCAN DFPT permittivity and Born charges with their ground state (12 atoms, 180 k-points, 640-point k-mesh for the field's response in a reduced basis): 23 min on 16 vCPUs (Intel Xeon).", "pydefect, finite-size charge corrections, 13 runs: 2 to 6 s each on 4 vCPUs, summing to 40 s.", "Its runs, timed or not, include those on the perfect crystal, and the semilocal search for the defect's structures."]}}